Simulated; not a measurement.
{"formula": "Ru2AlP", "space_group": "Cmcm", "property": "optical response and colour of a metal", "method": {"name": "r²SCAN", "program": "dft", "known_error": "In our tests on 21 metals, its reflectance near 633 nm missed the measured one by 4 percentage points in the median, but by 19 to 28 in copper, TiN and AuAl₂, and in an earlier test by 38 in VN."}, "notes": ["The spectrum is that of independent particles, without local fields or spin–orbit coupling. The free electrons' damping isn't calculated, but taken as 0.1 eV. The transitions between bands are smeared by 0.1 eV, and their lifetimes, which would smooth peaks and dips, are left out.", "A reflectance is a flat surface's at normal incidence, and the colour is that of its mirror reflection in daylight. They and ε are means over polarisations. The film is free-standing and has that mean ε, and the sunlight is AM1.5G. The sphere is far smaller than the wavelength, and a value for a range is a mean over photon energy.", "The lowest plasmon is taken as the first energy at which ε₁ rises through zero with an ε₂ under 2, or under 5 if that zero is sharp. The strongest peak of energy loss can lie far higher. Over 8 eV ε₁ often grazes zero, so the plasmon can be many eV wide, and another zero could have counted. Its energy hasn't been tested against measurement."], "structure": {"cell": {"a": 3.078, "b": 11.938, "c": 5.857}, "sites": [["Ru", "8f", 0, 0.1306, 0.003], ["Al", "4c", 0, 0.4966, 0.25], ["P", "4c", 0, 0.7165, 0.25]], "relaxed_in": "r²SCAN", "starting_structure": "a guess, made by putting other elements into another crystal's structure, and relaxing or resizing it with learned potentials"}, "values": {"unscreened_plasma_energy_of_free_electrons_eV": 3.72, "least_unscreened_plasma_energy_over_polarisations_eV": 3.44, "polarisation_of_plasmon_and_onset": "along a", "lowest_plasmon_eV": 22.83, "interband_onset_eV": null, "reflectance_percent": {"450 nm": 40, "550 nm": 47, "633 nm": 50, "650 nm": 50}, "permittivity_at_633_nm": {"ε1": 4.8, "ε2": 18}, "interband_ε2": {"0.5 eV": 32, "0.75 eV": 28, "1 eV": 20, "1.25 eV": 17, "1.5 eV": 18, "2 eV": 17, "3 eV": 13, "5 eV": 8.2}, "colour_CIELAB": {"L*": 74, "a*": 1, "b*": 6, "C*": 7}, "sunlight_absorbed_by_an_opaque_piece_percent": 51, "daylight_through_a_10_nm_film_percent": 30, "width_of_hyperbolic_range_eV": 0.0, "absorption_of_a_small_sphere_in_water_um2_per_um3": {"400 to 700 nm": 14, "700 to 1350 nm": 5.5}, "mean_interband_ε2_from_800_to_2500_nm": 22}, "ground_state": {"method": "r²SCAN", "program": "dft", "energy_above_hull_meV_per_atom": 16, "magnetic_order": "none"}, "notes_on_the_results": {"notes": ["The free electrons' plasma energy is 3.72 eV (4.1 along a, 3.6 along b and 3.4 along c). The plasmon is given for light polarised along a, where the crystal conducts best. That polarisation's ε₁ first rises through zero at 1.20 eV, but with an ε₂ of 17 that is too damped to count as a plasmon. The lowest zero that is sharp, or has little loss, is the plasmon at 22.83 eV.", "For light polarised along a, the ε₂ of the transitions between bands is already over 1 at 0.3 eV, the lowest energy that is looked at, so no onset is given. A clear window, in which it stays under 1 just above the plasmon, is looked for only where the plasmon lies under 5 eV.", "At 633 nm, by axis, ε is 1.7 + 21i along a, −0.85 + 18i along b and 14 + 14i along c. Depending on the polarisation, it reflects 53% along a, 53% along b and 43% along c, a contrast of 10 points.", "The absorption of a small sphere of it in water has no strong, clear peak between 0.5 and 5 eV, but rises to 43 μm² per μm³ by 5 eV. The sphere's plasmon needs ε₁ near −3.5 and a small ε₂.", "From 1.89 eV to 2.48 eV, ε₁ is negative for one polarisation and positive for another, and that is the widest of several such stretches. But to count as hyperbolic it has to be larger in size than ε₂ in both, and no such range is 0.05 eV wide. Within that stretch it comes nearest at 2.36 eV, where ε is −1.3 + 15i along a, 1.8 + 9.9i along b and 13 + 15i along c."]}, "run_times": {"this_property": ["r²SCAN single point with independent-particle optics (8 atoms, 600 k-points, 300-point k-mesh for the optics, 96 bands, k·p interpolation between the k-points): 84 s on 4 vCPUs (AMD EPYC)."]}}